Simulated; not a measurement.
{"formula": "K2CaSnS4", "space_group": "I-42m", "property": "refractive index and optical absorption", "method": {"name": "r²SCAN+rVV10 by independent particles, moved to HSE06's gap, without excitons, local fields, phonons or spin–orbit coupling", "program": "dft", "known_error": "In our tests on 54 crystals with direct gaps over 1.2 eV, it missed the refractive index measured below the gap by 3% on average, while Abbe numbers were about a quarter too high, and absorption near the edge was often only half the measured."}, "notes": ["The onsets share the error of HSE06's gap. In our tests on 150 semiconductors to which it gave 1 to 4 eV, HSE06 missed the measured gap by 0.3 eV on average, and was up to about 1 eV too narrow in ionic ones.", "The remaining notes are on the crystal's structure and ground state.", "The gap in r²SCAN+rVV10 is typically 20 to 30% too narrow, by our tests."], "structure": {"cell": {"a": 7.658, "c": 6.98}, "sites": [["K", "4c", 0, 0.5, 0], ["Ca", "2a", 0, 0, 0], ["Sn", "2b", 0, 0, 0.5], ["S", "8i", 0.1759, 0.1759, 0.2869]], "relaxed_in": "r²SCAN+rVV10", "starting_structure": "a guess, made by putting other elements into a structure that a learned potential had relaxed, and scaling its cell"}, "values": {"refractive_index_at_long_wavelengths": 2.12, "electronic_permittivity": 4.5, "refractive_index_at_589_nm": 2.21, "refractive_index_at_589_nm_by_polarisation": {"across c": 2.18, "along c": 2.27}, "birefringence_at_long_wavelengths": 0.08, "birefringence_at_589_nm": 0.09, "abbe_number": 16, "onset_of_direct_absorption_at_1_per_μm_eV": 3.64, "onset_above_band_gap_eV": 0.04, "onset_of_direct_absorption_at_10_per_μm_eV": 3.97, "direct_absorption_at_589_nm_per_μm": 0, "efficiency_of_an_ideal_solar_cell_0.5_μm_thick_by_direct_absorption_percent": 0.7}, "ground_state": {"method": "r²SCAN+rVV10", "program": "dft", "energy_above_hull_meV_per_atom": 40, "magnetic_order": "none"}, "notes_on_the_results": {"notes": ["Every transition is moved up by 0.61 eV, which makes the least direct gap 3.63 eV, as in HSE06. The band gap in HSE06 is 3.60 eV, and without phonons nothing is absorbed between the two.", "The transition across r²SCAN+rVV10's least direct gap, at Γ, is allowed: its Kane energy 2|p|²/m is 3.84 eV, as a mean over polarisations (5.8 across c and 0.00 along c). That is summed over the 2 transitions within about 0.03 eV of the lowest.", "Some polarisation reaches 1 per μm at 3.63 eV, and at 3.79 eV all of them do, a spread of 0.17 eV. By axis, it is first reached at 3.63 eV across c and 3.79 eV along c.", "Up to 11 eV, the mean ε₂, smoothed by 0.1 eV, has peaks of 4.9 at 4.5 eV and 10 at 6.7 eV."]}, "run_times": {"this_property": ["HSE06 single point with band energies (8 atoms, 45 k-points, bands at 4 k-points): 14 s on 16 vCPUs (Intel Xeon).", "r²SCAN+rVV10 single point with independent-particle optics (8 atoms, 5×5×5 k-mesh, 76 bands, k·p interpolation between the k-points): 47 s on 4 vCPUs (Intel Xeon).", "r²SCAN+rVV10 single point with independent-particle optics (8 atoms, 5×5×5 k-mesh, 1 k-point for the optics, 22 empty bands): 26 s on 4 vCPUs (Intel Xeon).", "Together these used 8.6 vCPU-minutes."]}}